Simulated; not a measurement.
{"formula": "La6AgGa", "space_group": "I4/mmm", "property": "relaxed structure and formation energy", "method": {"name": "r²SCAN", "program": "dft", "known_error": "On alloys and other crystals with few anions or none in our tests, it missed measured formation enthalpies by 0.05 eV per atom and volumes by 1.5% on average. Its competing phases and elements may have used any of our builds. Put on one zero, their energies agreed within 0.13 meV per atom in nine of ten, but about one magnetic run in fifty ended in another state."}, "notes": ["In our tests the cohesive energies of 22 transition metals missed by 0.4 eV per atom on average, and a compound carries its elements' errors in proportion.", "The states at the Fermi level are averaged over about 0.1 eV.", "A label such as La1 counts that element's sites, in the structure's order.", "Our list of phases has no other structure of this formula, so none was compared.", "r²SCAN can give a metal moments that are too large, or that the real one lacks, and can choose the wrong order."], "structure": {"cell": {"a": 5.478, "c": 17.633}, "sites": [["La", "4e", 0, 0, 0.2528], ["La", "8g", 0, 0.5, 0.1012], ["Ag", "2a", 0, 0, 0], ["Ga", "2b", 0, 0, 0.5]], "relaxed_in": "r²SCAN", "before_relaxation": {"source": "a calculated one from the Alexandria database", "space_group": "I4/mmm", "cell": {"a": 5.41, "c": 17.457}, "sites": [["La", "4e", 0, 0, 0.2536], ["La", "8g", 0, 0.5, 0.1057], ["Ag", "2a", 0, 0, 0], ["Ga", "2b", 0, 0, 0.5]]}}, "values": {"formation_energy_eV_per_atom": null, "energy_above_hull_meV_per_atom": null, "cohesive_energy_eV_per_atom": 3.91, "band_gap_eV": 0.0, "states_at_fermi_level_per_eV_per_atom": 0.82, "unenhanced_sommerfeld_coefficient_mJ_per_K2_per_mol_of_atoms": 1.92, "density_g_per_cm3": 6.34, "volume_Å3_per_atom": 33.08, "magnetic_order": "antiferromagnetic", "kind_of_order_is_decided_in_this_method": true, "net_moment_μB_per_formula_unit": 0.0, "dimensions_of_bonding": 3, "is_polar": false, "nearest_neighbours_Å": {"La–Ag": 3.27, "La–Ga": 3.27, "La–La": 3.57}, "neighbours": {"La1": "12 La (4 at 3.76, 4 at 3.83 and 4 at 3.87 Å)", "La2": "2 Ag at 3.27 Å, 2 Ga at 3.27 Å and 9 La at 3.57 to 3.87 Å", "Ag": "8 La at 3.27 Å [cube]", "Ga": "8 La at 3.27 Å [cube]"}, "shortest_distances_of_other_pairs_Å": {"Ag–Ga": 3.87}, "lowest_mixture_of_other_formulas": null, "energy_above_that_mixture_meV_per_atom": null}, "notes_on_the_results": {"notes": ["A learned potential took the first steps in at least one of the crystal's relaxations, and DFT finished the one that gave this structure. No distortion of lower symmetry was looked for, except any that an order of spins or orbitals brings, so the crystal may be unstable against one."]}, "run_times": {"relaxation_and_ground_state": ["The learned potential PET-MAD, first guess at the structure, which DFT may not use (8 atoms): 13 s on 4 vCPUs (AMD EPYC).", "r²SCAN single point, 24 runs: from 9 s (8 atoms, 147 k-points, light settings) to 94 s (16 atoms, 64 k-points, spin-polarised, light settings) on 4 vCPUs (Intel Xeon), summing to 13 min.", "r²SCAN single point, 6 runs (16 atoms, spin-polarised): from 8 s (100 k-points, light settings) to 48 s (128 k-points, light settings) on 16 vCPUs, summing to 2.7 min.", "r²SCAN relaxation, 5 runs (spin-polarised): from 17 s (8 atoms, 147 k-points, 7 steps) to 29 s (8 atoms, 147 k-points, 6 steps) on 16 vCPUs, summing to 1.8 min.", "r²SCAN relaxation, 2 runs (8 atoms): 19 s (147 k-points, 2 steps) and 31 s (75 k-points, spin-polarised, 4 steps) on 4 vCPUs (Intel Xeon).", "r²SCAN single point with band energies (16 atoms, 243 k-points, bands at 66 k-points, spin-polarised): 33 s on 16 vCPUs (AMD EPYC).", "Together these used 2.3 vCPU-hours."]}}